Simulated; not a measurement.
{"formula": "SrTiSi2O7", "space_group": "Cmcm", "property": "vacancy", "of": {"defect": "Ti vacancy", "charge": 0}, "method": {"name": "r²SCAN supercell, relaxed in a fixed cell", "program": "dft", "known_error": "In 25 pure metals the vacancy's energy was 0.3 eV from the measured one on average and up to 1.1 eV off, and five vacancies other than O's in compounds with a gap were 0.2 to 1.1 eV too low; no alloy or metallic compound was checked, and of magnetic compounds only two oxides, whose O vacancies were 0.3 and 0.9 eV too high."}, "notes": ["Only the neutral defect was calculated, though in a crystal with a gap a charged one may cost less.", "The remaining notes are on the crystal's structure and ground state.", "In a wide-gap oxide of Ti, V, Nb, Ta, Mo or W, the gap in r²SCAN is typically 0 to 15% below the measured edge of absorption, by our tests."], "caution": "Some of these results are doubtful; see the notes after them.", "structure": {"cell": {"a": 5.352, "b": 14.462, "c": 7.083}, "sites": [["Sr", "4c", 0, 0.3011, 0.25], ["Ti", "4c", 0, 0.6085, 0.25], ["Si", "8f", 0, 0.1092, 0.5251], ["O", "4a", 0, 0, 0], ["O", "4c", 0, 0.4934, 0.25], ["O", "4c", 0, 0.8606, 0.25], ["O", "16h", 0.25, 0.154, 0.0622]], "relaxed_in": "r²SCAN", "starting_structure": "a calculated one from the Materials Project"}, "values": {"formation_energy_with_its_atom_put_in_its_element_eV": null, "element_as": null, "change_of_net_moment_muB": null}, "ground_state": {"method": "r²SCAN", "program": "dft", "energy_above_hull_meV_per_atom": 13, "magnetic_order": "none"}, "notes_on_the_results": {"notes": ["Those differ slightly, which adds to the error of any difference between the runs, and can by itself fail a check.", "Its energy isn't settled. Of the 40 atoms over 5.4 Å away, it moves 1 by more than the 0.5 Å that is allowed. The largest such move is O's 0.67 Å, so the supercell may be too small for it, or the crystal unstable. With the atom put back, the supercell doesn't return to the crystal's state, but stays 1.92 eV above it. In a supercell of 88 atoms that repeats every 10.5 Å, the calculation gave 12.62 eV for the vacancy, against ω-Ti (space group P6/mmm, lower in r²SCAN than its usual form). Relaxed again without the vacancy, the supercell stays 1.92 eV above the undistorted crystal, so the vacancy is set against the undistorted one, with only 0.05 eV taken off for that. The cell's net moment changed by 2.00 μB. A lone vacancy's energy in this crystal may be very different, so nothing here counts as a value. A learned potential (PET-OMat) gave DFT its first guess. Eight further starting structures for DFT had a new bond or two between the vacancy's anions, or one anion moved into the empty site. One of the second kind gave the lowest form."]}, "run_times": {"this_property": ["The learned potential PET-OMat, relaxations of a supercell with a vacancy (87 atoms, 1 defect position): 3.3 min on 16 vCPUs (AMD EPYC).", "r²SCAN relaxation in a fixed cell, 16 runs (9 k-points): from 24 s (88 atoms, 7 steps) to 7.3 min (87 atoms, spin-polarised, 18 steps) on 16 vCPUs, summing to 46 min.", "r²SCAN single point, 21 runs: from 13 s (87 atoms, 9 k-points) to 3.0 min (87 atoms, 18 k-points, spin-polarised) on 16 vCPUs, summing to 23 min.", "r²SCAN single point, 2 runs (22 atoms): 9 s (36 k-points) and 14 s (72 k-points) on 4 vCPUs (Intel Xeon 6975P-C).", "r²SCAN single point, with its SCF unconverged (87 atoms, 9 k-points, spin-polarised): 10 min on 16 vCPUs (Intel Xeon).", "r²SCAN single point, 4 runs (87 atoms, 9 k-points, spin-polarised): 16 to 27 min each on 16 vCPUs (Intel Xeon), summing to 82 min.", "Together these used 44 vCPU-hours.", "Its runs, timed or not, include those on the perfect crystal, but not any shared ones behind its element's energy."]}}